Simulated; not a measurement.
{"material": "amorphous Sc₀.₇Ca₀.₃O₁.₁₆N₀.₁₃ on GaN", "family": "amorphous insulators on GaN and silicon carbide", "design": {"channel": "GaN", "host": "Sc", "guest": "Ca", "share": 0.3, "nitrogen": 0.1}, "what": "one periodic stack of amorphous Sc₀.₇Ca₀.₃O₁.₁₆N₀.₁₃ and GaN(0001), with two interfaces", "formula": "Ca15Ga120Sc35H18N127O66", "method": "Quenched from the melt with the learned potential PET-MAD, and partly relaxed in r²SCAN with the channel's inner planes held. The barriers use this stack's line-up, HSE06 edges for the channel, and dielectric-dependent PBE0 edges for the vibrating glass. The channel is two mirrored halves, whose backs are capped with hydrogen and face each other across a gap.", "check_against_measurements": {"summary": "Barriers for holes were compared with 18 photoemission values from three groups, mostly of simple oxides on GaN. A change of insulator within one group's values was 0.63 eV off, against 1.03 eV for predicting no change, but among the metal oxides alone it was hardly better than predicting no change. Barriers for electrons failed the same check (1.6 eV off, no better than no change), and oxynitrides, the interface's own dipole and the other properties are unchecked.", "properties": {"barrier for holes": {"bar": "missed, with an error in a change of 0.63 eV, where 0.5 was allowed and predicting no change gives 1.03", "least_change_taken_as_resolved": "0.65 eV"}}, "failed": {"barrier for electrons": "an error in a change of 1.63 eV, against a bar of 0.50 and 1.60 for predicting no change"}}, "known_limit": "Against 12 measured cases on GaN and SiC, ten of this method's conduction edges were within about 0.8 eV, as often high as low. MgO's was about 3 eV too low, and that of an oxide of Al and Ti 1.5 eV too high. So a change in the barrier for electrons between insulators was no better than predicting none.", "caveats": ["By our own rule, a cell is partly crystallised if its cations' strongest Bragg peak is over half a perfect crystal's. Glassy ones have 0.15 to 0.4 of it, and some lie between.", "The hybrid's gaps of these glasses can miss those of real films by about 2 eV either way. Silica's is 9.9 eV against a measured 8.9 (Afanas'ev and Stesmans, 2000), and MgO's barriers on GaN are 2.3 eV for holes and 0.1 for electrons, against a measured 1.2 and 2.8 (Supardan and colleagues, 2019)."], "quench_ps": 13.8, "partly_crystallised": false, "strongest_bragg_peak_of_the_cations": 0.208, "barriers_ev": {"electrons": 1.865, "holes": -0.415}, "r2scan_gap_at_one_k_point_ev": 1.42, "largest_force_left_ev_angstrom": 0.611, "structure_from_learned_potential": {"lattice_angstrom": [[9.567, 5.524, 0.0], [-9.567, 5.524, 0.0], [0.0, 0.0, 47.176]], "sites_fractional": [["Ga", 0.9985, 0.4951, 0.5965], ["Ga", 0.164, 0.8277, 0.5961], ["Ga", 0.9988, 0.0015, 0.594], ["Ga", 0.162, 0.3276, 0.5964], ["Ga", 0.3295, 0.6656, 0.597], ["Ga", 0.3264, 0.1596, 0.5949], ["Ga", 0.496, 0.494, 0.5867], ["Ga", 0.6647, 0.8349, 0.5951], ["Ga", 0.4987, 0.004, 0.5974], ["Ga", 0.6657, 0.3387, 0.595], ["Ga", 0.8357, 0.6658, 0.5857], ["Ga", 0.8302, 0.165, 0.5968], ["N", 0.1634, 0.6611, 0.5814], ["N", 0.3301, 0.9947, 0.5815], ["N", 0.1649, 0.1669, 0.5803], ["N", 0.3302, 0.4981, 0.5821], ["N", 0.4964, 0.8334, 0.5825], ["N", 0.4946, 0.3273, 0.5802], ["N", 0.6649, 0.6641, 0.5811], ["N", 0.83, 0.9995, 0.5809], ["N", 0.6655, 0.1697, 0.5823], ["N", 0.8364, 0.4995, 0.58], ["N", 0.0008, 0.8345, 0.5806], ["N", 0.9978, 0.3297, 0.5818], ["Ga", 0.166, 0.6658, 0.5404], ["Ga", 0.3335, 0.9989, 0.5403], ["Ga", 0.167, 0.1675, 0.5396], ["Ga", 0.3297, 0.4997, 0.5394], ["Ga", 0.4986, 0.8338, 0.5408], ["Ga", 0.4991, 0.3299, 0.5387], ["Ga", 0.6663, 0.6684, 0.5379], ["Ga", 0.8333, 0.0011, 0.5399], ["Ga", 0.6665, 0.1659, 0.5406], ["Ga", 0.8344, 0.4973, 0.5386], ["Ga", 0.0035, 0.8365, 0.5387], ["Ga", 0.9993, 0.3323, 0.5405], ["N", 0.0, 0.5, 0.5261], ["N", 0.1667, 0.8333, 0.5261], ["N", 0.0, 0.0, 0.5261], ["N", 0.1667, 0.3333, 0.5261], ["N", 0.3333, 0.6667, 0.5261], ["N", 0.3333, 0.1667, 0.5261], ["N", 0.5, 0.5, 0.5261], ["N", 0.6667, 0.8333, 0.5261], ["N", 0.5, 0.0, 0.5261], ["N", 0.6667, 0.3333, 0.5261], ["N", 0.8333, 0.6667, 0.5261], ["N", 0.8333, 0.1667, 0.5261], ["Ga", 0.0, 0.5, 0.4846], ["Ga", 0.1667, 0.8333, 0.4846], ["Ga", 0.0, 0.0, 0.4846], ["Ga", 0.1667, 0.3333, 0.4846], ["Ga", 0.3333, 0.6667, 0.4846], ["Ga", 0.3333, 0.1667, 0.4846], ["Ga", 0.5, 0.5, 0.4846], ["Ga", 0.6667, 0.8333, 0.4846], ["Ga", 0.5, 0.0, 0.4846], ["Ga", 0.6667, 0.3333, 0.4846], ["Ga", 0.8333, 0.6667, 0.4846], ["Ga", 0.8333, 0.1667, 0.4846], ["N", 0.1667, 0.6667, 0.4711], ["N", 0.3333, 1.0, 0.4711], ["N", 0.1667, 0.1667, 0.4711], ["N", 0.3333, 0.5, 0.4711], ["N", 0.5, 0.8333, 0.4711], ["N", 0.5, 0.3333, 0.4711], ["N", 0.6667, 0.6667, 0.4711], ["N", 0.8333, 1.0, 0.4711], ["N", 0.6667, 0.1667, 0.4711], ["N", 0.8333, 0.5, 0.4711], ["N", 0.0, 0.8333, 0.4711], ["N", 1.0, 0.3333, 0.4711], ["Ga", 0.1667, 0.6667, 0.4296], ["Ga", 0.3333, 1.0, 0.4296], ["Ga", 0.1667, 0.1667, 0.4296], ["Ga", 0.3333, 0.5, 0.4296], ["Ga", 0.5, 0.8333, 0.4296], ["Ga", 0.5, 0.3333, 0.4296], ["Ga", 0.6667, 0.6667, 0.4296], ["Ga", 0.8333, 1.0, 0.4296], ["Ga", 0.6667, 0.1667, 0.4296], ["Ga", 0.8333, 0.5, 0.4296], ["Ga", 0.0, 0.8333, 0.4296], ["Ga", 1.0, 0.3333, 0.4296], ["N", 0.0, 0.5, 0.416], ["N", 0.1667, 0.8333, 0.416], ["N", 0.0, 0.0, 0.416], ["N", 0.1667, 0.3333, 0.416], ["N", 0.3333, 0.6667, 0.416], ["N", 0.3333, 0.1667, 0.416], ["N", 0.5, 0.5, 0.416], ["N", 0.6667, 0.8333, 0.416], ["N", 0.5, 0.0, 0.416], ["N", 0.6667, 0.3333, 0.416], ["N", 0.8333, 0.6667, 0.416], ["N", 0.8333, 0.1667, 0.416], ["Ga", 0.0, 0.5, 0.3745], ["Ga", 0.1667, 0.8333, 0.3745], ["Ga", 0.0, 0.0, 0.3745], ["Ga", 0.1667, 0.3333, 0.3745], ["Ga", 0.3333, 0.6667, 0.3745], ["Ga", 0.3333, 0.1667, 0.3745], ["Ga", 0.5, 0.5, 0.3745], ["Ga", 0.6667, 0.8333, 0.3745], ["Ga", 0.5, 0.0, 0.3745], ["Ga", 0.6667, 0.3333, 0.3745], ["Ga", 0.8333, 0.6667, 0.3745], ["Ga", 0.8333, 0.1667, 0.3745], ["N", 0.1667, 0.6667, 0.361], ["N", 0.3333, 1.0, 0.361], ["N", 0.1667, 0.1667, 0.361], ["N", 0.3333, 0.5, 0.361], ["N", 0.5, 0.8333, 0.361], ["N", 0.5, 0.3333, 0.361], ["N", 0.6667, 0.6667, 0.361], ["N", 0.8333, 1.0, 0.361], ["N", 0.6667, 0.1667, 0.361], ["N", 0.8333, 0.5, 0.361], ["N", 0.0, 0.8333, 0.361], ["N", 1.0, 0.3333, 0.361], ["H", 0.3333, 1.0, 0.3393], ["H", 0.1667, 0.1667, 0.3393], ["H", 0.3333, 0.5, 0.3393], ["H", 0.5, 0.8333, 0.3393], ["H", 0.6667, 0.6667, 0.3393], ["H", 0.6667, 0.1667, 0.3393], ["H", 0.8333, 0.5, 0.3393], ["H", 0.0, 0.8333, 0.3393], ["H", 1.0, 0.3333, 0.3393], ["Ga", 0.0026, 0.5018, 0.9996], ["Ga", 0.1678, 0.8315, 0.9987], ["Ga", 0.0039, 0.0004, 0.0001], ["Ga", 0.1673, 0.3328, 0.009], ["Ga", 0.3316, 0.6611, 0.9969], ["Ga", 0.3397, 0.175, 0.9982], ["Ga", 0.514, 0.5057, 0.9995], ["Ga", 0.6744, 0.8348, 0.9978], ["Ga", 0.4976, 0.9995, 0.0075], ["Ga", 0.6682, 0.3378, 0.0002], ["Ga", 0.8403, 0.6738, 0.9996], ["Ga", 0.8323, 0.1643, 0.9994], ["N", 0.1705, 0.6645, 0.0136], ["N", 0.3331, 0.0036, 0.0142], ["N", 0.1696, 0.1667, 0.0145], ["N", 0.3395, 0.4998, 0.0129], ["N", 0.5013, 0.8307, 0.0113], ["N", 0.5044, 0.3371, 0.0143], ["N", 0.6724, 0.6726, 0.0141], ["N", 0.8365, 0.0021, 0.0134], ["N", 0.6665, 0.1684, 0.014], ["N", 0.8366, 0.5029, 0.0132], ["N", 0.005, 0.8359, 0.0144], ["N", 0.9985, 0.3323, 0.0138], ["Ga", 0.1673, 0.6668, 0.0545], ["Ga", 0.3309, 0.0001, 0.0556], ["Ga", 0.1669, 0.1641, 0.056], ["Ga", 0.3369, 0.5025, 0.0554], ["Ga", 0.5004, 0.8308, 0.0549], ["Ga", 0.5003, 0.3337, 0.055], ["Ga", 0.6681, 0.6677, 0.0549], ["Ga", 0.8338, 0.9999, 0.0546], ["Ga", 0.668, 0.1687, 0.0558], ["Ga", 0.8339, 0.5013, 0.0547], ["Ga", 0.0004, 0.8331, 0.055], ["Ga", 0.9978, 0.3336, 0.0559], ["N", 0.0, 0.5, 0.0686], ["N", 0.1667, 0.8333, 0.0686], ["N", 0.0, 0.0, 0.0686], ["N", 0.1667, 0.3333, 0.0686], ["N", 0.3333, 0.6667, 0.0686], ["N", 0.3333, 0.1667, 0.0686], ["N", 0.5, 0.5, 0.0686], ["N", 0.6667, 0.8333, 0.0686], ["N", 0.5, 0.0, 0.0686], ["N", 0.6667, 0.3333, 0.0686], ["N", 0.8333, 0.6667, 0.0686], ["N", 0.8333, 0.1667, 0.0686], ["Ga", 0.0, 0.5, 0.1101], ["Ga", 0.1667, 0.8333, 0.1101], ["Ga", 0.0, 0.0, 0.1101], ["Ga", 0.1667, 0.3333, 0.1101], ["Ga", 0.3333, 0.6667, 0.1101], ["Ga", 0.3333, 0.1667, 0.1101], ["Ga", 0.5, 0.5, 0.1101], ["Ga", 0.6667, 0.8333, 0.1101], ["Ga", 0.5, 0.0, 0.1101], ["Ga", 0.6667, 0.3333, 0.1101], ["Ga", 0.8333, 0.6667, 0.1101], ["Ga", 0.8333, 0.1667, 0.1101], ["N", 0.1667, 0.6667, 0.1237], ["N", 0.3333, 1.0, 0.1237], ["N", 0.1667, 0.1667, 0.1237], ["N", 0.3333, 0.5, 0.1237], ["N", 0.5, 0.8333, 0.1237], ["N", 0.5, 0.3333, 0.1237], ["N", 0.6667, 0.6667, 0.1237], ["N", 0.8333, 1.0, 0.1237], ["N", 0.6667, 0.1667, 0.1237], ["N", 0.8333, 0.5, 0.1237], ["N", 0.0, 0.8333, 0.1237], ["N", 1.0, 0.3333, 0.1237], ["Ga", 0.1667, 0.6667, 0.1652], ["Ga", 0.3333, 1.0, 0.1652], ["Ga", 0.1667, 0.1667, 0.1652], ["Ga", 0.3333, 0.5, 0.1652], ["Ga", 0.5, 0.8333, 0.1652], ["Ga", 0.5, 0.3333, 0.1652], ["Ga", 0.6667, 0.6667, 0.1652], ["Ga", 0.8333, 1.0, 0.1652], ["Ga", 0.6667, 0.1667, 0.1652], ["Ga", 0.8333, 0.5, 0.1652], ["Ga", 0.0, 0.8333, 0.1652], ["Ga", 1.0, 0.3333, 0.1652], ["N", 0.0, 0.5, 0.1787], ["N", 0.1667, 0.8333, 0.1787], ["N", 0.0, 0.0, 0.1787], ["N", 0.1667, 0.3333, 0.1787], ["N", 0.3333, 0.6667, 0.1787], ["N", 0.3333, 0.1667, 0.1787], ["N", 0.5, 0.5, 0.1787], ["N", 0.6667, 0.8333, 0.1787], ["N", 0.5, 0.0, 0.1787], ["N", 0.6667, 0.3333, 0.1787], ["N", 0.8333, 0.6667, 0.1787], ["N", 0.8333, 0.1667, 0.1787], ["Ga", 0.0, 0.5, 0.2202], ["Ga", 0.1667, 0.8333, 0.2202], ["Ga", 0.0, 0.0, 0.2202], ["Ga", 0.1667, 0.3333, 0.2202], ["Ga", 0.3333, 0.6667, 0.2202], ["Ga", 0.3333, 0.1667, 0.2202], ["Ga", 0.5, 0.5, 0.2202], ["Ga", 0.6667, 0.8333, 0.2202], ["Ga", 0.5, 0.0, 0.2202], ["Ga", 0.6667, 0.3333, 0.2202], ["Ga", 0.8333, 0.6667, 0.2202], ["Ga", 0.8333, 0.1667, 0.2202], ["N", 0.1667, 0.6667, 0.2338], ["N", 0.3333, 1.0, 0.2338], ["N", 0.1667, 0.1667, 0.2338], ["N", 0.3333, 0.5, 0.2338], ["N", 0.5, 0.8333, 0.2338], ["N", 0.5, 0.3333, 0.2338], ["N", 0.6667, 0.6667, 0.2338], ["N", 0.8333, 1.0, 0.2338], ["N", 0.6667, 0.1667, 0.2338], ["N", 0.8333, 0.5, 0.2338], ["N", 0.0, 0.8333, 0.2338], ["N", 1.0, 0.3333, 0.2338], ["H", 0.3333, 1.0, 0.2554], ["H", 0.1667, 0.1667, 0.2554], ["H", 0.3333, 0.5, 0.2554], ["H", 0.5, 0.8333, 0.2554], ["H", 0.6667, 0.6667, 0.2554], ["H", 0.6667, 0.1667, 0.2554], ["H", 0.8333, 0.5, 0.2554], ["H", 0.0, 0.8333, 0.2554], ["H", 1.0, 0.3333, 0.2554], ["O", 0.3027, 0.4211, 0.7274], ["N", 0.1769, 0.8263, 0.9599], ["O", 0.1404, 0.4867, 0.6836], ["O", 0.1459, 0.797, 0.634], ["Sc", 0.0634, 0.2379, 0.8234], ["O", 0.2736, 0.3369, 0.8006], ["Sc", 0.9943, 0.316, 0.6603], ["Ca", 0.4992, 0.8401, 0.6581], ["O", 0.7292, 0.8826, 0.7765], ["O", 0.5249, 0.3607, 0.9079], ["O", 0.1211, 0.0198, 0.9032], ["O", 0.5495, 0.6524, 0.7469], ["O", 0.8141, 0.4822, 0.9118], ["O", 0.0471, 0.8231, 0.8611], ["Sc", 0.3964, 0.4603, 0.7629], ["O", 0.2288, 0.3438, 0.9023], ["Sc", 0.1597, 0.1467, 0.6572], ["Sc", 0.9933, 0.8266, 0.7037], ["O", 0.8775, 0.7274, 0.7965], ["O", 0.7815, 0.5324, 0.7463], ["O", 0.3844, 0.8989, 0.8596], ["O", 0.9959, 0.1503, 0.6807], ["O", 0.8388, 0.5154, 0.8553], ["Ca", 0.6586, 0.9981, 0.9339], ["Sc", 0.3752, 0.306, 0.8759], ["O", 0.1151, 0.8186, 0.7416], ["O", 0.3699, 0.5979, 0.8543], ["Sc", 0.7198, 0.5536, 0.8249], ["Ca", 0.6656, 0.7575, 0.7062], ["Sc", 0.7479, 0.982, 0.8134], ["Sc", 0.5011, 0.2052, 0.9332], ["O", 0.2967, 0.7931, 0.6855], ["O", 0.1523, 0.0034, 0.6899], ["Sc", 0.21, 0.7192, 0.7238], ["O", 0.1596, 0.3197, 0.6358], ["O", 0.5392, 0.5226, 0.9609], ["Sc", 0.8662, 0.3579, 0.8246], ["O", 0.0005, 0.4875, 0.9604], ["O", 0.0276, 0.1625, 0.7448], ["Ca", 0.0886, 0.3783, 0.7267], ["Sc", 0.6757, 0.3562, 0.8795], ["O", 0.8038, 0.1711, 0.9618], ["N", 0.6849, 0.1971, 0.9089], ["O", 0.8625, 0.2994, 0.6988], ["O", 0.3082, 0.6162, 0.9589], ["O", 0.8529, 0.0209, 0.9055], ["O", 0.6952, 0.2251, 0.8497], ["O", 0.3782, 0.6092, 0.7915], ["Ca", 0.1611, 0.4899, 0.8728], ["O", 0.1328, 0.7395, 0.8006], ["O", 0.7001, 0.8558, 0.9592], ["N", 0.5285, 0.9167, 0.8086], ["O", 0.305, 0.1422, 0.6326], ["Sc", 0.7263, 0.6891, 0.7649], ["O", 0.1173, 0.6455, 0.8997], ["Ca", 0.3292, 0.4067, 0.9442], ["Sc", 0.4987, 0.4026, 0.7036], ["Sc", 0.3253, 0.1974, 0.8166], ["Sc", 0.5098, 0.0765, 0.8314], ["N", 0.344, 0.1935, 0.9593], ["O", 0.6728, 0.3914, 0.6312], ["Sc", 0.9461, 0.6514, 0.8874], ["Sc", 0.0472, 0.8533, 0.8198], ["O", 0.3672, 0.1262, 0.8563], ["O", 0.3303, 0.2844, 0.6825], ["O", 0.6512, 0.6981, 0.8335], ["Sc", 0.6047, 0.3441, 0.7741], ["Sc", 0.6986, 0.5477, 0.9359], ["Sc", 0.7746, 0.1336, 0.8779], ["O", 0.6849, 0.948, 0.6877], ["O", 0.8275, 0.1624, 0.6363], ["O", 0.6792, 0.9485, 0.858], ["N", 0.5274, 0.411, 0.8477], ["O", 0.6715, 0.3982, 0.6905], ["O", 0.3621, 0.0211, 0.9164], ["O", 0.8377, 0.6936, 0.961], ["O", 0.4585, 0.3164, 0.7444], ["O", 0.0808, 0.445, 0.8231], ["Sc", 0.9756, 0.6489, 0.7671], ["O", 0.5495, 0.5704, 0.6802], ["Ca", 0.327, 0.4843, 0.6656], ["Sc", 0.1833, 0.589, 0.792], ["O", 0.866, 0.1889, 0.8083], ["Ca", 0.8131, 0.8492, 0.8664], ["Ca", 0.3014, 0.9758, 0.6599], ["O", 0.862, 0.8203, 0.7357], ["Sc", 0.1959, 0.0053, 0.942], ["N", 0.4756, 0.1698, 0.7974], ["Ca", 0.3103, 0.9457, 0.7752], ["Sc", 0.8327, 0.9678, 0.6565], ["Sc", 0.4815, 0.804, 0.8462], ["Ca", 0.7383, 0.5842, 0.6575], ["O", 0.3187, 0.6509, 0.6358], ["O", 0.3709, 0.8108, 0.7503], ["O", 0.6688, 0.8252, 0.6332], ["Sc", 0.2592, 0.9535, 0.8797], ["O", 0.8452, 0.8061, 0.6768], ["O", 0.9892, 0.4755, 0.6354], ["Sc", 0.8476, 0.4657, 0.7113], ["O", 0.58, 0.5036, 0.7899], ["Sc", 0.1632, 0.6583, 0.9419], ["Sc", 0.8623, 0.8732, 0.9369], ["Sc", 0.4515, 0.5283, 0.8259], ["Ca", 0.971, 0.9852, 0.7713], ["Sc", 0.1419, 0.6431, 0.6585], ["O", 0.9386, 0.9977, 0.8256], ["O", 0.7874, 0.4375, 0.7992], ["Sc", 0.5115, 0.7944, 0.7728], ["O", 0.9982, 0.0047, 0.6322], ["N", 0.0793, 0.5488, 0.7537], ["Sc", 0.8246, 0.3372, 0.9392], ["O", 0.9735, 0.2588, 0.8667], ["O", 0.6718, 0.3495, 0.9606], ["O", 0.0208, 0.0038, 0.9614], ["O", 0.807, 0.7191, 0.9057], ["O", 0.1897, 0.2198, 0.8523], ["Ca", 0.6735, 0.2284, 0.658], ["Sc", 0.0693, 0.1608, 0.8897], ["Ca", 0.8404, 0.098, 0.717], ["O", 0.9878, 0.6415, 0.692], ["O", 0.5033, 0.0213, 0.6366], ["O", 0.1723, 0.0209, 0.7973], ["Ca", 0.216, 0.1784, 0.7231]]}, "structure_after_r2scan": {"lattice_angstrom": [[9.567, 5.524, 0.0], [-9.567, 5.524, 0.0], [0.0, 0.0, 47.176]], "sites_fractional": [["Ga", 0.0002, 0.4968, 0.596], ["Ga", 0.1641, 0.8287, 0.596], ["Ga", 0.999, 0.0029, 0.5949], ["Ga", 0.1615, 0.3282, 0.5964], ["Ga", 0.3298, 0.6679, 0.5968], ["Ga", 0.3264, 0.1613, 0.5958], ["Ga", 0.4969, 0.4947, 0.5875], ["Ga", 0.6659, 0.8354, 0.5955], ["Ga", 0.4995, 0.006, 0.5978], ["Ga", 0.6664, 0.3438, 0.5948], ["Ga", 0.8358, 0.6655, 0.5868], ["Ga", 0.8302, 0.1673, 0.5969], ["N", 0.1642, 0.6631, 0.5811], ["N", 0.3305, 0.9967, 0.5818], ["N", 0.1651, 0.1673, 0.5806], ["N", 0.331, 0.4994, 0.5822], ["N", 0.4983, 0.8356, 0.5827], ["N", 0.4936, 0.3276, 0.58], ["N", 0.6656, 0.6649, 0.5809], ["N", 0.8305, 0.001, 0.5812], ["N", 0.6656, 0.1729, 0.5825], ["N", 0.838, 0.5009, 0.5796], ["N", 0.0002, 0.8355, 0.5809], ["N", 0.9982, 0.3306, 0.5815], ["Ga", 0.1661, 0.6661, 0.5403], ["Ga", 0.3337, 0.9994, 0.5407], ["Ga", 0.167, 0.1674, 0.54], ["Ga", 0.33, 0.4998, 0.5398], ["Ga", 0.499, 0.8344, 0.541], ["Ga", 0.4987, 0.3299, 0.5389], ["Ga", 0.6665, 0.6683, 0.5383], ["Ga", 0.8334, 0.0014, 0.5403], ["Ga", 0.6665, 0.1664, 0.5409], ["Ga", 0.8347, 0.4979, 0.5386], ["Ga", 0.0032, 0.8365, 0.5392], ["Ga", 0.9993, 0.3323, 0.5405], ["N", 0.0, 0.5, 0.5261], ["N", 0.1667, 0.8333, 0.5261], ["N", 0.0, 0.0, 0.5261], ["N", 0.1667, 0.3333, 0.5261], ["N", 0.3333, 0.6667, 0.5261], ["N", 0.3333, 0.1667, 0.5261], ["N", 0.5, 0.5, 0.5261], ["N", 0.6667, 0.8333, 0.5261], ["N", 0.5, 0.0, 0.5261], ["N", 0.6667, 0.3333, 0.5261], ["N", 0.8333, 0.6667, 0.5261], ["N", 0.8333, 0.1667, 0.5261], ["Ga", 0.0, 0.5, 0.4846], ["Ga", 0.1667, 0.8333, 0.4846], ["Ga", 0.0, 0.0, 0.4846], ["Ga", 0.1667, 0.3333, 0.4846], ["Ga", 0.3333, 0.6667, 0.4846], ["Ga", 0.3333, 0.1667, 0.4846], ["Ga", 0.5, 0.5, 0.4846], ["Ga", 0.6667, 0.8333, 0.4846], ["Ga", 0.5, 0.0, 0.4846], ["Ga", 0.6667, 0.3333, 0.4846], ["Ga", 0.8333, 0.6667, 0.4846], ["Ga", 0.8333, 0.1667, 0.4846], ["N", 0.1667, 0.6667, 0.4711], ["N", 0.3333, 1.0, 0.4711], ["N", 0.1667, 0.1667, 0.4711], ["N", 0.3333, 0.5, 0.4711], ["N", 0.5, 0.8333, 0.4711], ["N", 0.5, 0.3333, 0.4711], ["N", 0.6667, 0.6667, 0.4711], ["N", 0.8333, 1.0, 0.4711], ["N", 0.6667, 0.1667, 0.4711], ["N", 0.8333, 0.5, 0.4711], ["N", 0.0, 0.8333, 0.4711], ["N", 1.0, 0.3333, 0.4711], ["Ga", 0.1667, 0.6667, 0.4296], ["Ga", 0.3333, 1.0, 0.4296], ["Ga", 0.1667, 0.1667, 0.4296], ["Ga", 0.3333, 0.5, 0.4296], ["Ga", 0.5, 0.8333, 0.4296], ["Ga", 0.5, 0.3333, 0.4296], ["Ga", 0.6667, 0.6667, 0.4296], ["Ga", 0.8333, 1.0, 0.4296], ["Ga", 0.6667, 0.1667, 0.4296], ["Ga", 0.8333, 0.5, 0.4296], ["Ga", 0.0, 0.8333, 0.4296], ["Ga", 1.0, 0.3333, 0.4296], ["N", 0.0, 0.5, 0.416], ["N", 0.1667, 0.8333, 0.416], ["N", 0.0, 0.0, 0.416], ["N", 0.1667, 0.3333, 0.416], ["N", 0.3333, 0.6667, 0.416], ["N", 0.3333, 0.1667, 0.416], ["N", 0.5, 0.5, 0.416], ["N", 0.6667, 0.8333, 0.416], ["N", 0.5, 0.0, 0.416], ["N", 0.6667, 0.3333, 0.416], ["N", 0.8333, 0.6667, 0.416], ["N", 0.8333, 0.1667, 0.416], ["Ga", 0.0, 0.5, 0.3745], ["Ga", 0.1667, 0.8333, 0.3745], ["Ga", 0.0, 0.0, 0.3745], ["Ga", 0.1667, 0.3333, 0.3745], ["Ga", 0.3333, 0.6667, 0.3745], ["Ga", 0.3333, 0.1667, 0.3745], ["Ga", 0.5, 0.5, 0.3745], ["Ga", 0.6667, 0.8333, 0.3745], ["Ga", 0.5, 0.0, 0.3745], ["Ga", 0.6667, 0.3333, 0.3745], ["Ga", 0.8333, 0.6667, 0.3745], ["Ga", 0.8333, 0.1667, 0.3745], ["N", 0.1667, 0.6667, 0.361], ["N", 0.3333, 1.0, 0.361], ["N", 0.1667, 0.1667, 0.361], ["N", 0.3333, 0.5, 0.361], ["N", 0.5, 0.8333, 0.361], ["N", 0.5, 0.3333, 0.361], ["N", 0.6667, 0.6667, 0.361], ["N", 0.8333, 1.0, 0.361], ["N", 0.6667, 0.1667, 0.361], ["N", 0.8333, 0.5, 0.361], ["N", 0.0, 0.8333, 0.361], ["N", 1.0, 0.3333, 0.361], ["H", 0.3333, 1.0, 0.3393], ["H", 0.1667, 0.1667, 0.3393], ["H", 0.3333, 0.5, 0.3393], ["H", 0.5, 0.8333, 0.3393], ["H", 0.6667, 0.6667, 0.3393], ["H", 0.6667, 0.1667, 0.3393], ["H", 0.8333, 0.5, 0.3393], ["H", 0.0, 0.8333, 0.3393], ["H", 1.0, 0.3333, 0.3393], ["Ga", 0.0012, 0.5023, 0.9988], ["Ga", 0.1721, 0.8375, 0.9969], ["Ga", 0.0025, 0.0002, 0.0006], ["Ga", 0.1679, 0.3332, 0.0083], ["Ga", 0.3317, 0.6615, 0.9965], ["Ga", 0.3379, 0.1752, 0.9979], ["Ga", 0.5149, 0.5066, 0.9996], ["Ga", 0.6754, 0.834, 0.9982], ["Ga", 0.4977, 0.9998, 0.0076], ["Ga", 0.667, 0.3376, 0.0002], ["Ga", 0.8406, 0.6737, 0.9986], ["Ga", 0.8345, 0.1657, 0.9997], ["N", 0.1701, 0.6673, 0.0125], ["N", 0.334, 0.0054, 0.0141], ["N", 0.1685, 0.1671, 0.0148], ["N", 0.3397, 0.5009, 0.0128], ["N", 0.5011, 0.8308, 0.0114], ["N", 0.5035, 0.3369, 0.0143], ["N", 0.6744, 0.6726, 0.0143], ["N", 0.836, 0.0024, 0.0139], ["N", 0.6674, 0.1688, 0.0139], ["N", 0.836, 0.5027, 0.013], ["N", 0.0068, 0.8355, 0.0138], ["N", 0.0004, 0.3351, 0.0137], ["Ga", 0.167, 0.6674, 0.0538], ["Ga", 0.3306, 0.0003, 0.0553], ["Ga", 0.1668, 0.1643, 0.0559], ["Ga", 0.3368, 0.5025, 0.0551], ["Ga", 0.5004, 0.8307, 0.0547], ["Ga", 0.5001, 0.3335, 0.0548], ["Ga", 0.6687, 0.6677, 0.0548], ["Ga", 0.8337, 0.9999, 0.0547], ["Ga", 0.6681, 0.1689, 0.0556], ["Ga", 0.8338, 0.5014, 0.0543], ["Ga", 0.0007, 0.8326, 0.0544], ["Ga", 0.9981, 0.334, 0.0556], ["N", 0.0, 0.5, 0.0686], ["N", 0.1667, 0.8333, 0.0686], ["N", 0.0, 0.0, 0.0686], ["N", 0.1667, 0.3333, 0.0686], ["N", 0.3333, 0.6667, 0.0686], ["N", 0.3333, 0.1667, 0.0686], ["N", 0.5, 0.5, 0.0686], ["N", 0.6667, 0.8333, 0.0686], ["N", 0.5, 0.0, 0.0686], ["N", 0.6667, 0.3333, 0.0686], ["N", 0.8333, 0.6667, 0.0686], ["N", 0.8333, 0.1667, 0.0686], ["Ga", 0.0, 0.5, 0.1101], ["Ga", 0.1667, 0.8333, 0.1101], ["Ga", 0.0, 0.0, 0.1101], ["Ga", 0.1667, 0.3333, 0.1101], ["Ga", 0.3333, 0.6667, 0.1101], ["Ga", 0.3333, 0.1667, 0.1101], ["Ga", 0.5, 0.5, 0.1101], ["Ga", 0.6667, 0.8333, 0.1101], ["Ga", 0.5, 0.0, 0.1101], ["Ga", 0.6667, 0.3333, 0.1101], ["Ga", 0.8333, 0.6667, 0.1101], ["Ga", 0.8333, 0.1667, 0.1101], ["N", 0.1667, 0.6667, 0.1237], ["N", 0.3333, 1.0, 0.1237], ["N", 0.1667, 0.1667, 0.1237], ["N", 0.3333, 0.5, 0.1237], ["N", 0.5, 0.8333, 0.1237], ["N", 0.5, 0.3333, 0.1237], ["N", 0.6667, 0.6667, 0.1237], ["N", 0.8333, 1.0, 0.1237], ["N", 0.6667, 0.1667, 0.1237], ["N", 0.8333, 0.5, 0.1237], ["N", 0.0, 0.8333, 0.1237], ["N", 1.0, 0.3333, 0.1237], ["Ga", 0.1667, 0.6667, 0.1652], ["Ga", 0.3333, 1.0, 0.1652], ["Ga", 0.1667, 0.1667, 0.1652], ["Ga", 0.3333, 0.5, 0.1652], ["Ga", 0.5, 0.8333, 0.1652], ["Ga", 0.5, 0.3333, 0.1652], ["Ga", 0.6667, 0.6667, 0.1652], ["Ga", 0.8333, 1.0, 0.1652], ["Ga", 0.6667, 0.1667, 0.1652], ["Ga", 0.8333, 0.5, 0.1652], ["Ga", 0.0, 0.8333, 0.1652], ["Ga", 1.0, 0.3333, 0.1652], ["N", 0.0, 0.5, 0.1787], ["N", 0.1667, 0.8333, 0.1787], ["N", 0.0, 0.0, 0.1787], ["N", 0.1667, 0.3333, 0.1787], ["N", 0.3333, 0.6667, 0.1787], ["N", 0.3333, 0.1667, 0.1787], ["N", 0.5, 0.5, 0.1787], ["N", 0.6667, 0.8333, 0.1787], ["N", 0.5, 0.0, 0.1787], ["N", 0.6667, 0.3333, 0.1787], ["N", 0.8333, 0.6667, 0.1787], ["N", 0.8333, 0.1667, 0.1787], ["Ga", 0.0, 0.5, 0.2202], ["Ga", 0.1667, 0.8333, 0.2202], ["Ga", 0.0, 0.0, 0.2202], ["Ga", 0.1667, 0.3333, 0.2202], ["Ga", 0.3333, 0.6667, 0.2202], ["Ga", 0.3333, 0.1667, 0.2202], ["Ga", 0.5, 0.5, 0.2202], ["Ga", 0.6667, 0.8333, 0.2202], ["Ga", 0.5, 0.0, 0.2202], ["Ga", 0.6667, 0.3333, 0.2202], ["Ga", 0.8333, 0.6667, 0.2202], ["Ga", 0.8333, 0.1667, 0.2202], ["N", 0.1667, 0.6667, 0.2338], ["N", 0.3333, 1.0, 0.2338], ["N", 0.1667, 0.1667, 0.2338], ["N", 0.3333, 0.5, 0.2338], ["N", 0.5, 0.8333, 0.2338], ["N", 0.5, 0.3333, 0.2338], ["N", 0.6667, 0.6667, 0.2338], ["N", 0.8333, 1.0, 0.2338], ["N", 0.6667, 0.1667, 0.2338], ["N", 0.8333, 0.5, 0.2338], ["N", 0.0, 0.8333, 0.2338], ["N", 1.0, 0.3333, 0.2338], ["H", 0.3333, 1.0, 0.2554], ["H", 0.1667, 0.1667, 0.2554], ["H", 0.3333, 0.5, 0.2554], ["H", 0.5, 0.8333, 0.2554], ["H", 0.6667, 0.6667, 0.2554], ["H", 0.6667, 0.1667, 0.2554], ["H", 0.8333, 0.5, 0.2554], ["H", 0.0, 0.8333, 0.2554], ["H", 1.0, 0.3333, 0.2554], ["O", 0.3032, 0.4134, 0.7328], ["N", 0.2027, 0.8494, 0.9579], ["O", 0.1386, 0.4906, 0.6849], ["O", 0.1466, 0.8017, 0.6338], ["Sc", 0.0745, 0.2277, 0.8235], ["O", 0.273, 0.3228, 0.8033], ["Sc", 0.9889, 0.3202, 0.66], ["Ca", 0.5007, 0.8375, 0.6594], ["O", 0.7313, 0.8648, 0.7773], ["O", 0.5199, 0.3656, 0.9097], ["O", 0.0417, 0.9791, 0.9074], ["O", 0.5596, 0.6273, 0.7469], ["O", 0.8108, 0.4718, 0.9118], ["O", 0.0367, 0.8057, 0.8601], ["Sc", 0.403, 0.4491, 0.7681], ["O", 0.213, 0.3241, 0.905], ["Sc", 0.1631, 0.1558, 0.6591], ["Sc", 0.0017, 0.8262, 0.7034], ["O", 0.8942, 0.7214, 0.7974], ["O", 0.798, 0.5235, 0.7484], ["O", 0.4184, 0.8951, 0.8668], ["O", 0.9907, 0.1566, 0.6801], ["O", 0.8326, 0.4982, 0.8565], ["Ca", 0.6518, 0.9919, 0.9383], ["Sc", 0.3402, 0.246, 0.8799], ["O", 0.1321, 0.8071, 0.7397], ["O", 0.3742, 0.5863, 0.8565], ["Sc", 0.7513, 0.5583, 0.8237], ["Ca", 0.6767, 0.7753, 0.7102], ["Sc", 0.759, 0.9794, 0.8137], ["Sc", 0.4926, 0.206, 0.933], ["O", 0.2968, 0.7943, 0.685], ["O", 0.1573, 0.0109, 0.6901], ["Sc", 0.2383, 0.7172, 0.7247], ["O", 0.1562, 0.3221, 0.6355], ["O", 0.5436, 0.5258, 0.9617], ["Sc", 0.8687, 0.3438, 0.8292], ["O", 0.9968, 0.4943, 0.9596], ["O", 0.0184, 0.1555, 0.7427], ["Ca", 0.0965, 0.3805, 0.7286], ["Sc", 0.6576, 0.3453, 0.879], ["O", 0.8136, 0.1747, 0.9621], ["N", 0.6562, 0.1808, 0.9116], ["O", 0.8439, 0.3052, 0.6948], ["O", 0.3061, 0.6187, 0.9584], ["O", 0.8205, 0.0107, 0.9081], ["O", 0.6824, 0.2079, 0.8511], ["O", 0.3906, 0.599, 0.7946], ["Ca", 0.1645, 0.4781, 0.8748], ["O", 0.1541, 0.7456, 0.802], ["O", 0.6978, 0.8485, 0.9601], ["N", 0.5288, 0.8988, 0.8102], ["O", 0.3104, 0.1524, 0.6337], ["Sc", 0.7395, 0.6744, 0.7653], ["O", 0.1331, 0.6751, 0.8992], ["Ca", 0.3396, 0.4139, 0.9428], ["Sc", 0.4861, 0.4318, 0.7083], ["Sc", 0.3392, 0.185, 0.815], ["Sc", 0.5049, 0.0558, 0.8317], ["N", 0.3341, 0.194, 0.9592], ["O", 0.6718, 0.4114, 0.63], ["Sc", 0.9371, 0.6414, 0.8883], ["Sc", 0.072, 0.8701, 0.8194], ["O", 0.3102, 0.0452, 0.8464], ["O", 0.3247, 0.3013, 0.6848], ["O", 0.6608, 0.6691, 0.8391], ["Sc", 0.62, 0.3387, 0.775], ["Sc", 0.6961, 0.5426, 0.9355], ["Sc", 0.7497, 0.1138, 0.8805], ["O", 0.6882, 0.9548, 0.6879], ["O", 0.8237, 0.1667, 0.6359], ["O", 0.7008, 0.9412, 0.8558], ["N", 0.4921, 0.3493, 0.8507], ["O", 0.6575, 0.4253, 0.6907], ["O", 0.3282, 0.0731, 0.9054], ["O", 0.8441, 0.6907, 0.9602], ["O", 0.4706, 0.3192, 0.7462], ["O", 0.0865, 0.4344, 0.8271], ["Sc", 0.0015, 0.6492, 0.7677], ["O", 0.5343, 0.5989, 0.6827], ["Ca", 0.3212, 0.4913, 0.6638], ["Sc", 0.1978, 0.585, 0.7976], ["O", 0.8757, 0.1838, 0.8099], ["Ca", 0.8375, 0.8502, 0.8672], ["Ca", 0.302, 0.9775, 0.66], ["O", 0.8744, 0.8063, 0.7368], ["Sc", 0.181, 0.0119, 0.9404], ["N", 0.4901, 0.1589, 0.7964], ["Ca", 0.3256, 0.9411, 0.7738], ["Sc", 0.8349, 0.9721, 0.6575], ["Sc", 0.4989, 0.7917, 0.8483], ["Ca", 0.7126, 0.602, 0.6577], ["O", 0.3175, 0.6569, 0.6352], ["O", 0.41, 0.8242, 0.7473], ["O", 0.673, 0.8189, 0.6334], ["Sc", 0.2509, 0.9057, 0.8781], ["O", 0.8465, 0.8148, 0.6787], ["O", 0.9921, 0.4788, 0.6346], ["Sc", 0.8332, 0.4726, 0.7087], ["O", 0.5909, 0.4913, 0.7935], ["Sc", 0.164, 0.6648, 0.942], ["Sc", 0.8621, 0.8709, 0.9354], ["Sc", 0.4634, 0.506, 0.832], ["Ca", 0.9719, 0.981, 0.7704], ["Sc", 0.1344, 0.6466, 0.6593], ["O", 0.9522, 0.9909, 0.822], ["O", 0.8016, 0.4265, 0.8008], ["Sc", 0.5193, 0.7804, 0.7746], ["O", 0.0016, 0.0111, 0.6329], ["N", 0.1136, 0.5552, 0.7577], ["Sc", 0.8158, 0.3303, 0.9391], ["O", 0.9494, 0.2573, 0.873], ["O", 0.6656, 0.3448, 0.9607], ["O", 0.0146, 0.0014, 0.9625], ["O", 0.7984, 0.7049, 0.9053], ["O", 0.1607, 0.1933, 0.8572], ["Ca", 0.6677, 0.2439, 0.6575], ["Sc", 0.0391, 0.154, 0.8941], ["Ca", 0.8357, 0.1165, 0.7155], ["O", 0.9783, 0.6415, 0.6885], ["O", 0.5051, 0.0236, 0.6368], ["O", 0.182, 0.0214, 0.7906], ["Ca", 0.2214, 0.1754, 0.7257]]}, "definitions": "The barrier for holes is the channel's valence edge less the insulator's, and that for electrons is the insulator's conduction edge less the channel's. By our own rule, the glass's valence edge passes over one filled level for every 20 anions, which in oxides usually puts it 0.2 to 0.7 eV under the highest, and with nitrogen can put it further. Its conduction edge passes over up to as many empty levels that are spread over fewer than ten atoms.", "run_times": ["r²SCAN and HSE06 on the channel's crystal (4 atoms): 11 s on 16 vCPUs (Intel Xeon).", "melt, quench and vibrations of the glass with PET-MAD, 6 runs (105 atoms): 922 to 1,402 s each on 4 vCPUs (AMD EPYC, Intel Xeon).", "r²SCAN relaxation of the glass in the DFT code, 6 runs (105 atoms): 171 to 815 s each on 16 vCPUs (AMD EPYC, Intel Xeon).", "levels of the glass in the DFT code, once with HSE06 and twice with dielectric-dependent PBE0, 6 runs (105 atoms): 298 to 610 s each on 16 vCPUs (AMD EPYC, Intel Xeon).", "melt and quench of the insulator on the channel with PET-MAD, 10 runs (291 atoms): 600 to 1,014 s each on 16 vCPUs (AMD EPYC, Intel Xeon).", "r²SCAN relaxation of the stack in the DFT code, 10 runs (381 atoms): 415 to 876 s each on 16 vCPUs (AMD EPYC, Intel Xeon)."]}